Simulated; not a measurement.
{"formula": "InAs", "space_group": "F-43m", "property": "the elastic constants, and the bulk, shear and Young's moduli, in a hybrid", "method": {"name": "small strains in a hybrid, starting from the crystal as relaxed in B3LYP", "program": "dft", "run_in": "B3LYP", "as_run": ["The DFT code strained the relaxed crystal in B3LYP. Its stresses are corrected for a coarse k-mesh by runs of r²SCAN. r²SCAN has next to no gap there, so that correction is rough. With unscreened exchange a metal's shear constants may be further off."], "in_general": "The crystal is strained slightly along each independent direction, in the hybrid that relaxed it and its own magnetic order. Each cell's atoms are relaxed on a coarse k-mesh, and r²SCAN's change of stress on a fine one corrects for that, except in a magnetic or correlated insulator, or where a strain nearly closes r²SCAN's gap. The moduli are Hill's means at 0 K. The DFT code relaxes the crystal and each strained cell's atoms, and gives the stresses. Our own scripts combine them and fit the constants."}, "caution": "Some of these results are doubtful; see the notes after them.", "structure": {"cell": {"a": 6.21}, "sites": [["In", "4a", 0, 0, 0], ["As", "4c", 0.25, 0.25, 0.25]], "relaxed_in": "B3LYP", "starting_structure": "a measured one from the Crystallography Open Database"}, "values": {"bulk_modulus_in_GPa": 49, "shear_modulus_in_GPa": 29, "Young's_modulus_in_GPa": 72}, "notes_on_the_results": {"notes": ["The DFT code strained the relaxed crystal in B3LYP. Its stresses are corrected for a coarse k-mesh by runs of r²SCAN. r²SCAN has next to no gap there, so that correction is rough. With unscreened exchange a metal's shear constants may be further off.", "Elastic constants in GPa (atoms relaxed under strains of about 2%): C₁₁ = 74.9, C₁₂ = 35.8, C₄₄ = 37.4.", "A polycrystal, by Hill's mean: bulk modulus 48.8 GPa, shear modulus 28.8 GPa, Young's modulus 72.2 GPa, Poisson's ratio 0.25.", "With 1,000 k-points on the coarse mesh in place of 729, the bulk and shear moduli are 48.9 and 28.8 GPa, and single strains' stiffnesses move by up to 1%.", "Held at the hybrid's lattice and not its own, and with its atoms relaxed, r²SCAN gives a bulk modulus of 45.2 GPa and a shear modulus of 28.0 GPa."], "on_the_method": {"caveats": ["With 1,000 k-points on the coarse mesh in place of 729, the bulk and shear moduli are 48.9 and 28.8 GPa, and single strains' stiffnesses move by up to 1%."]}}, "run_times": {"this_calculation": ["r²SCAN relaxation in a fixed cell for the elastic constants (2 atoms, 19×19×19 k-mesh, 1 step): 17 s on 4 vCPUs (AMD EPYC).", "r²SCAN relaxation in a fixed cell for the elastic constants, 2 runs (2 atoms, 19×19×19 k-mesh, 3 steps): 51 to 62 s each on 16 vCPUs.", "B3LYP relaxation in a fixed cell for the elastic constants, 2 runs (2 atoms, 9×9×9 k-mesh): 65 s (1 step) and 2.6 min (3 steps) on 16 vCPUs (AMD EPYC).", "r²SCAN single point for the elastic constants, 6 runs (2 atoms): from 5 s (9×9×9 k-mesh) to 52 s (19×19×19 k-mesh) on 4 vCPUs, summing to 2.0 min.", "B3LYP single point for the elastic constants, 2 runs (2 atoms, 10×10×10 k-mesh): 45 to 73 s each on 16 vCPUs.", "Together these used 2.2 vCPU-hours."]}}